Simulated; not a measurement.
{"formula": "Ce2PbAt2", "space_group": "P-3m1", "property": "orbital make-up of the electronic states", "method": {"name": "r²SCAN+rVV10, with Löwdin's projections of the states", "program": "our DFT code", "known_error": "In our tests on 61 crystals, our DFT code and VASP agreed within 0.05 eV on a centre and 1 point on a share nine times in ten, but another choice of orbitals often changes a share by 10 to 60% of itself, and typically moves a centre by 0.1 eV, or by 0.3 for an early metal's d and 0.7 for a metal's p."}, "notes": ["Our DFT code projects the states on free atoms' orbitals, made orthogonal by Löwdin's method, and our own script averages over energy, so counts and shares are approximate.", "A shell's centre is the mean energy of the middle 80% of its filled states, over all its element's atoms, and its marks are the means around their 10% and 90% points. Its count includes its share of the bonds, so a formally empty shell has one too.", "Energies are from the valence-band top, and states are counted down to −12 eV, or −17 for Ce 5d, Pb 6s, Pb 6p and At 6p. A shell may have gaps between its marks, so its centre is a mean and needn't be a level. Weight in a distant band can pull a mark far out, and the centre too.", "The shares of the highest filled and the lowest empty state are means over any states that are degenerate with them. Those within 0.3 eV can differ, since a flatter band nearby can outweigh that state.", "The rest of the states lies in shells that aren't named, such as most elements' outer s, or in no orbital, as between the atoms. Most metals' empty p shells aren't projected on, so their neighbours' counts and shares take in part of that weight.", "The d shell of Ce is wide enough to take in part of the neighbours' states, so its weight in the filled states can be too high.", "These states are calculated without spin–orbit coupling, which would split At 6p, Ce 4f and Pb 6p, and could mix or swap the make-up of the band edges.", "The remaining notes are on the crystal's structure and ground state.", "Nearly all the compounds of At from which the hull is built are copies of like elements' compounds, so a missing competing phase is likelier than usual.", "r²SCAN leaves the 4f electron of trivalent Ce at the Fermi level, which can make an insulator a metal. A partly filled 4f shell has several states in r²SCAN, and a calculation can end in one that is up to 0.1 eV per atom above the lowest. Spin–orbit coupling, left out unless a result names it, is strong in At. In our r²SCAN tests it raised four astatides' formation energies by 0.2 eV per At atom, lowered KAtF₄'s by as much, and narrowed the astatides' gaps by up to 0.9 eV.", "The ground state's band edges weren't searched for again with spin–orbit coupling, so its gap with that may be too wide. The ground state's two gaps alone don't show whether spin–orbit coupling has inverted the bands.", "Beside the open 4f shell of trivalent Ce, Eu or Yb, the gap in r²SCAN+rVV10 usually opens at the 4f levels, and was 4 to 8 times too narrow in our tests on five oxides.", "With spin–orbit coupling a gap in r²SCAN+rVV10 is usually too narrow, unless the bands are inverted, so it needn't be nearer the real one than the gap without.", "r²SCAN+rVV10 can choose the wrong magnetic order, or give one to a crystal that really has none."], "caution": "The crystal's structure or ground state is in some doubt; see the notes after the results.", "values": {"filled_shells": {"Ce 5d": {"electrons_per_atom": 1.8, "centre_eV": -1.92, "lower_mark_eV": -7.5, "upper_mark_eV": -0.2}, "Ce 4f": {"electrons_per_atom": 1.2, "centre_eV": -0.08, "lower_mark_eV": -0.7, "upper_mark_eV": 0.0}, "Pb 6s": {"electrons_per_atom": 1.5, "centre_eV": -7.71, "lower_mark_eV": -7.9, "upper_mark_eV": -7.3}, "Pb 6p": {"electrons_per_atom": 3.1, "centre_eV": -0.71, "lower_mark_eV": -1.7, "upper_mark_eV": -0.2}, "At 6p": {"electrons_per_atom": 5.2, "centre_eV": -3.2, "lower_mark_eV": -4.0, "upper_mark_eV": -2.5}}, "shares_within_0.3_eV_of_the_valence_band_top_percent": {"Ce 4f": 66, "Pb 6p": 16, "Ce 5d": 15, "At 6p": 2, "the rest": 1}, "shares_within_0.3_eV_of_the_conduction_band_bottom_percent": {"Ce 5d": 75, "Ce 4f": 18, "At 6p": 3, "Pb 6p": 1, "the rest": 3}, "shares_of_the_highest_filled_state_percent": {"Pb 6p": 36, "Ce 5d": 30, "Ce 4f": 25, "At 6p": 9, "the rest": 1}, "shares_of_the_lowest_empty_state_percent": {"Ce 5d": 93, "At 6p": 3, "Ce 4f": 1, "the rest": 4}}, "structure": {"cell": {"a": 4.618, "c": 11.118}, "sites": [["Ce", "2d", "1/3", "2/3", 0.1605], ["Pb", "1a", 0, 0, 0], ["At", "2d", "1/3", "2/3", 0.6537]], "relaxed_in": "r²SCAN+rVV10", "starting_structure": "a guess, made by putting other elements into another crystal's structure, with its cell estimated from like compounds, by learned potentials and a fit to DFT's volumes"}, "ground_state": {"method": "r²SCAN+rVV10", "program": "our DFT code", "energy_above_hull_meV_per_atom": 0, "magnetic_order": "antiferromagnetic", "kind_of_order_is_decided_in_this_method": false}, "notes_on_the_results": {"notes": ["The remaining notes are on the crystal's structure and ground state.", "One compound that might be among its lowest competing phases, Ce₃PbAt₃ (structure by analogy, space group I4_132, with 28 atoms in its primitive cell), went uncalculated, so the energy above the hull may be too low.", "The magnetic order is undecided, since the states that were compared may fill their orbitals differently."]}, "run_times": {"this_property": ["Our DFT code, r²SCAN+rVV10 single point with density of states (20 atoms, 48 k-points, 210-point k-mesh for the density of states, spin-polarised): 12 min on 16 vCPUs (Intel Xeon)."]}}